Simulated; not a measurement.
{"formula": "In2Se2S", "space_group": "C2/m", "property": "electric field gradients and quadrupole couplings", "method": {"name": "r²SCAN+rVV10", "program": "dft", "known_error": "In our tests on 74 crystals, 83 quadrupole couplings of various elements lay typically 10% from the measured ones, and within 25% four times in five, though small ones can be far off."}, "notes": ["The gradients are for atoms at rest. Vzz is the tensor's principal value of largest size. A coupling is the size of eQVzz/h, for the isotope's tabulated quadrupole moment Q (Stone, IAEA, INDC(NDS)-0833, 2021). A site's number counts its element's sites in the structure's order.", "Spin–orbit coupling is left out, which can move the gradients at and beside In. In our tests it moved some heavy elements' by next to nothing, and Bi's in Bi₂Se₃ by over half.", "The remaining notes are on the crystal's structure and ground state.", "The gap in r²SCAN+rVV10 is typically 20 to 30% too narrow, by our tests."], "caution": "Some of these results are doubtful; see the notes after them.", "structure": {"cell": {"a": 20.118, "b": 3.967, "c": 6.797, "beta": 88.14}, "sites": [["In", "4i", 0.1189, 0, 0.4444], ["In", "4i", 0.3357, 0, -0.0011], ["Se", "4i", 0.1009, 0, 0.8141], ["Se", "4i", 0.4396, 0, 0.7226], ["S", "4i", 0.2209, 0, 0.2099]], "relaxed_in": "r²SCAN+rVV10", "starting_structure": "a calculated one from the Alexandria database"}, "values": {"sites": {"In1": {"Vzz_1e21_V_per_m2": 10.7, "asymmetry": 0.65, "Vzz_axis": "along a", "isotope": "115In", "quadrupole_coupling_size_MHz": 199, "highest_NQR_line_MHz": 32.0}, "In2": {"Vzz_1e21_V_per_m2": 3.25, "asymmetry": 0.71, "Vzz_axis": "along its bonds to S and Se", "isotope": "115In", "quadrupole_coupling_size_MHz": 60.7, "highest_NQR_line_MHz": 9.69}, "Se1": {"Vzz_1e21_V_per_m2": 17.9, "asymmetry": 0.89}, "Se2": {"Vzz_1e21_V_per_m2": -9.38, "asymmetry": 0.23}, "S": {"Vzz_1e21_V_per_m2": 5.83, "asymmetry": 0.61, "isotope": "33S", "quadrupole_coupling_size_MHz": 9.78, "highest_NQR_line_MHz": 5.18}}}, "ground_state": {"method": "r²SCAN+rVV10", "program": "dft", "energy_above_hull_meV_per_atom": 45, "magnetic_order": "none"}, "notes_on_the_results": {"notes": ["By Löwdin's projections, In1's p orbital along the axis of Vzz holds 0.47 electrons, and the two across it 0.53 each on average; In2's p orbital along the axis of Vzz holds 0.51 electrons, and the two across it 0.52 each on average. These counts move charge from anions to cations, so they compare only between sites with like neighbours, and to about 0.03 electron. In our tests an imbalance of under 0.2 electron followed the gradient poorly.", "Where the asymmetry is near 1, Vzz's sign and axis say little.", "The remaining notes are on the crystal's structure and ground state.", "The crystal's relaxation moved far from the starting structure."]}, "run_times": {"this_property": ["r²SCAN+rVV10 single point with electric field gradients (10 atoms, 144 k-points): 9 s on 16 vCPUs (AMD EPYC).", "r²SCAN+rVV10 single point (10 atoms, 144 k-points): 12 s on 16 vCPUs (AMD EPYC).", "Together these used 5.6 vCPU-minutes."]}}